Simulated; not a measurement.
{"material": "amorphous SiO₂/largely crystalline HfO₂ with an oxide layer of 50% Gd and 50% Tm", "family": "dipole layers between amorphous silica and largely crystalline hafnia", "design": {"dopant": "Tm", "codopant": "Gd", "share": 50}, "added_cations_1e14_per_cm2": {"Gd": 3.63, "Tm": 3.63}, "method": "Learned potentials made this structure. NEP89 quenched the two films, and PET-MAD relaxed them, and then, with every mass set to 25 u, melted the middle of the stack at 5000 K, held it at 3200 K for 4.5 ps, cooled it to 1400 K in 9 ps and then to 100 K, and relaxed it. r²SCAN in VASP at 420 eV (PAW, Γ point, dipole correction) then relaxed it for up to 12 steps, towards 0.12 eV/Å. Atoms tagged 0 stayed where the potentials put them, and those tagged 2 moved as one body. A threshold shift is the vacuum step of a blank, which is the same stack with a layer of HfO₂, less this stack's. The learned potential is poor for open 4f shells, so it melted Y in place of Gd, and only the DFT relaxation tells the two apart. There Gd is trivalent, with its 4f electrons held in the core, so their levels are left out of the gap. The learned potential is poor for open 4f shells, so it melted Lu in place of Tm, and only the DFT relaxation tells the two apart. There Tm is trivalent, with its 4f electrons held in the core, so their levels are left out of the gap. Our DFT code has no PAW file of Eu, Gd or Yb with 4f in the core, so VASP calculated these cells. The undoped ones are our DFT code's.", "check_against_measurements": "This method missed its check: for six elements, differences between mean shifts were 0.32 V off, where 0.25 was allowed and predicting no change gives 0.44. That supports a large change's direction, and not its size. The other quantities are unchecked. Measured with Gd alone, in other stacks: about −0.35 V from a cap of unknown dose, though +0.11 V without the gate's silicon overlayer (Caraveo-Frescas et al., Applied Physics Letters, 2012). No measured shift was compared for Tm.", "limits": "There is no silicon channel, gate metal or fixed charge, and the layer was put at the interface by hand. The potentials have no explicit long-range electrostatics. PET-MAD's energies favour large dipoles more than r²SCAN's do, so it probably exaggerates differences between layers. The slab's free faces can set its gap. The melt's height is fixed by an assumed volume for each oxide, which the added thickness mostly repeats.", "note": "This is one small glass. Its step scatters from glass to glass by 0.6 to 1.2 V, depending on the layer, so only the mean of many is a prediction. A state's shares are of its weight inside VASP's PAW spheres, and another division would give other shares.", "caution": "Some of these results are doubtful; see the notes after them.", "zero_of_the_shifts": "The blank only adds HfO₂ to HfO₂, which should shift nothing, yet its vacuum step lies 0.26 ± 0.05 V from that of the stack with no layer, for an unknown cause. So the zero of these shifts is unsure by about that much, and those from the blank were mostly more negative than the measured ones.", "threshold_shift_of_all_cells_V": {"mean": -0.281, "standard_error": 0.082, "cells": 128, "mean_from_the_stack_with_no_layer": -0.016}, "r2SCAN": {"vacuum_step_hafnia_less_silica_eV": -1.012, "slab_gap_eV": 3.883, "highest_filled_state_shares": {"Si": 0.01, "O": 0.96, "Hf": 0.01, "Gd": 0.02, "Tm": 0.01}, "lowest_empty_state_shares": {"Si": 0.0, "O": 0.16, "Hf": 0.8, "Gd": 0.01, "Tm": 0.03}, "threshold_shift_V": 0.616, "largest_force_left_eV_per_angstrom": 0.144, "dopants": {"Gd": {"effective_coordination_number": 5.58, "oxygen_bond_angstrom": 2.307, "share_of_its_oxygens_on_Si": 0.45, "share_of_its_oxygens_on_Hf": 0.77}, "Tm": {"effective_coordination_number": 5.53, "oxygen_bond_angstrom": 2.234, "share_of_its_oxygens_on_Si": 0.43, "share_of_its_oxygens_on_Hf": 0.67}}, "Si_O_Si_bridges": 40, "oxygens_on_one_Si": 16, "O_O_bonds": 0}, "structure_from_the_learned_potentials": {"cell_angstrom": [10.5, 10.5, 30.0], "elements": "Si O O Si Si Si Si O O Si Si O Si O O O O O O Si O O Si O O O O Si O Si O Si O O O O O O Si O O O Si O Si O Si Si O Si O Si Si O O Si O O O O O O O Si O Si O O O O O O O O O O Hf O O O O O O Hf Hf O Hf Hf Hf Hf O Hf O O Hf Hf Hf O O O O O O Hf Hf O O O O O O O Hf O O Hf O O O O O Hf O Hf O O O O O O O Hf O Hf O Hf Hf O O O Hf O Hf Hf O O Gd Tm Tm O O Tm O O Gd Gd Gd O Tm O O O O O", "tags": "11100111110010101000110110011010100010101011100001110010100110110111010111121121121111111211121121112122112111212211122121112212122112112111221111111111111111111111", "positions_angstrom": [[3.502, 7.571, 16.851], [0.426, 5.586, 11.828], [1.923, 0.513, 13.729], [3.596, 3.694, 6.613], [5.059, 10.08, 8.433], [5.764, 4.278, 13.339], [0.159, 4.865, 13.269], [7.268, 0.881, 12.296], [4.453, 6.505, 16.041], [0.51, 10.076, 13.687], [6.963, 6.134, 8.201], [6.933, 4.547, 8.491], [1.403, 8.584, 11.554], [4.485, 0.013, 5.223], [6.611, 8.902, 11.624], [4.47, 0.942, 7.737], [3.259, 5.201, 10.297], [0.477, 1.61, 7.88], [4.698, 9.013, 7.285], [1.615, 8.083, 7.072], [0.826, 5.725, 14.482], [10.093, 5.985, 9.374], [4.222, 6.594, 6.566], [8.545, 6.658, 11.624], [8.122, 3.481, 10.869], [10.227, 4.294, 7.222], [6.672, 10.283, 8.6], [3.077, 0.067, 12.569], [4.895, 6.953, 11.222], [5.058, 1.201, 6.22], [6.827, 3.179, 13.892], [3.952, 9.093, 5.822], [9.852, 0.007, 9.646], [4.401, 7.62, 5.286], [2.312, 8.982, 5.863], [0.42, 6.954, 7.0], [3.204, 5.842, 12.97], [8.428, 6.353, 7.498], [2.993, 3.888, 9.441], [5.656, 6.439, 7.309], [2.12, 10.043, 11.329], [4.059, 3.789, 8.161], [4.708, 2.452, 11.118], [3.3, 2.604, 10.368], [7.271, 3.227, 9.533], [4.502, 2.638, 5.769], [7.608, 0.792, 7.701], [0.862, 3.185, 7.697], [8.03, 2.126, 8.572], [5.773, 8.085, 10.496], [10.377, 9.738, 15.145], [9.999, 6.522, 10.874], [9.959, 5.845, 7.739], [2.048, 3.235, 6.597], [10.455, 8.136, 10.887], [10.395, 0.1, 8.134], [6.764, 7.264, 9.431], [1.39, 3.783, 9.124], [3.802, 5.15, 5.965], [4.762, 9.238, 9.798], [4.288, 1.186, 12.13], [8.996, 0.065, 7.272], [7.12, 9.782, 14.721], [3.442, 6.314, 11.448], [0.916, 9.347, 7.873], [8.082, 6.179, 13.128], [5.88, 2.401, 10.008], [4.078, 9.441, 13.097], [6.688, 1.162, 6.385], [2.38, 7.458, 11.045], [2.917, 7.122, 7.481], [6.526, 5.709, 13.209], [4.25, 10.233, 21.083], [4.891, 0.94, 14.993], [7.608, 10.204, 18.796], [6.972, 0.261, 24.777], [5.69, 3.51, 18.821], [6.014, 4.46, 17.108], [8.902, 6.037, 23.137], [10.005, 9.622, 19.655], [4.292, 2.575, 20.573], [10.166, 3.997, 22.396], [3.655, 8.932, 16.097], [6.04, 10.308, 20.018], [8.579, 8.356, 18.898], [9.276, 7.502, 20.93], [3.226, 4.119, 21.316], [5.517, 6.878, 20.099], [0.384, 2.374, 21.453], [5.5, 5.837, 23.647], [3.999, 7.632, 21.208], [5.76, 2.347, 21.946], [3.747, 7.467, 18.519], [3.813, 9.429, 23.605], [3.039, 9.178, 19.808], [0.042, 5.95, 21.823], [7.839, 7.615, 22.431], [1.516, 2.492, 19.634], [7.858, 3.702, 18.806], [1.959, 9.62, 18.195], [6.885, 4.839, 24.621], [1.03, 8.599, 13.156], [0.605, 7.538, 22.901], [5.732, 9.88, 23.587], [0.748, 0.63, 18.772], [9.67, 1.757, 19.985], [7.646, 2.704, 22.687], [6.406, 6.2, 21.833], [7.196, 1.545, 16.849], [6.819, 8.471, 20.619], [2.224, 2.5, 22.522], [1.509, 7.964, 20.527], [2.977, 0.572, 22.349], [6.298, 7.908, 23.757], [0.454, 3.298, 13.422], [5.868, 10.396, 13.377], [10.003, 6.965, 18.134], [6.618, 0.293, 21.97], [4.858, 4.124, 22.624], [2.035, 6.826, 16.604], [3.746, 6.569, 24.149], [9.358, 4.914, 18.207], [8.659, 5.575, 16.465], [8.489, 0.084, 15.86], [8.781, 9.295, 23.048], [10.125, 0.829, 22.492], [5.125, 4.949, 20.008], [9.137, 2.424, 24.726], [9.128, 1.71, 14.824], [2.073, 5.663, 22.114], [4.693, 1.315, 23.173], [8.238, 1.659, 18.615], [4.684, 4.316, 14.549], [8.414, 0.953, 23.607], [8.603, 8.712, 16.888], [0.012, 9.248, 21.671], [8.539, 4.08, 23.822], [9.742, 0.981, 17.407], [1.727, 0.236, 20.594], [10.496, 5.202, 19.933], [2.696, 7.696, 22.905], [1.691, 9.627, 22.653], [2.362, 3.314, 17.957], [2.966, 5.476, 14.931], [1.845, 1.478, 17.107], [8.374, 7.201, 14.317], [0.495, 2.491, 15.533], [6.703, 6.34, 16.435], [3.728, 0.329, 16.79], [4.3, 2.515, 17.693], [6.529, 1.846, 19.895], [5.765, 2.71, 15.726], [9.953, 0.219, 12.662], [2.421, 3.879, 15.957], [8.586, 9.888, 11.173], [10.046, 7.354, 15.781], [1.53, 6.557, 18.91], [6.898, 6.97, 18.493], [8.626, 2.48, 12.799], [9.002, 4.828, 13.391], [2.728, 4.747, 19.338], [0.279, 3.816, 17.426], [4.647, 10.034, 18.62], [5.052, 3.761, 12.003]]}, "structure_after_r2SCAN": {"cell_angstrom": [10.5, 10.5, 30.0], "elements": "Si O O Si Si Si Si O O Si Si O Si O O O O O O Si O O Si O O O O Si O Si O Si O O O O O O Si O O O Si O Si O Si Si O Si O Si Si O O Si O O O O O O O Si O Si O O O O O O O O O O Hf O O O O O O Hf Hf O Hf Hf Hf Hf O Hf O O Hf Hf Hf O O O O O O Hf Hf O O O O O O O Hf O O Hf O O O O O Hf O Hf O O O O O O O Hf O Hf O Hf Hf O O O Hf O Hf Hf O O Gd Tm Tm O O Tm O O Gd Gd Gd O Tm O O O O O", "tags": "11100111110010101000110110011010100010101011100001110010100110110111010111121121121111111211121121112122112111212211122121112212122112112111221111111111111111111111", "positions_angstrom": [[4.341, 7.665, 16.574], [0.764, 5.698, 11.721], [2.187, 0.607, 13.656], [3.596, 3.694, 6.613], [5.059, 10.08, 8.433], [6.126, 4.346, 13.104], [0.534, 4.93, 13.157], [7.567, 0.846, 12.214], [5.187, 6.522, 15.78], [0.786, 10.176, 13.573], [6.963, 6.134, 8.201], [6.933, 4.547, 8.491], [1.714, 8.678, 11.453], [4.485, 0.013, 5.223], [6.706, 8.912, 11.603], [4.47, 0.942, 7.737], [3.291, 5.256, 10.202], [0.477, 1.61, 7.88], [4.698, 9.013, 7.285], [1.615, 8.083, 7.072], [1.243, 5.761, 14.363], [10.172, 6.005, 9.35], [4.222, 6.594, 6.566], [8.917, 6.945, 11.615], [8.222, 3.531, 10.803], [10.227, 4.294, 7.222], [6.672, 10.283, 8.6], [3.354, 0.156, 12.51], [5.132, 6.862, 11.113], [5.058, 1.201, 6.22], [7.232, 3.263, 13.584], [3.952, 9.093, 5.822], [9.875, 0.024, 9.648], [4.401, 7.62, 5.286], [2.312, 8.982, 5.863], [0.42, 6.954, 7.0], [3.478, 5.837, 12.862], [8.428, 6.353, 7.498], [2.997, 3.898, 9.432], [5.656, 6.439, 7.309], [2.388, 10.152, 11.265], [4.059, 3.789, 8.161], [4.815, 2.536, 11.063], [3.351, 2.668, 10.415], [7.322, 3.25, 9.507], [4.502, 2.638, 5.769], [7.608, 0.792, 7.701], [0.862, 3.185, 7.697], [8.03, 2.126, 8.572], [5.888, 8.109, 10.452], [10.707, 9.815, 15.04], [10.317, 6.628, 10.796], [9.959, 5.845, 7.739], [2.048, 3.235, 6.597], [10.833, 8.205, 10.695], [10.395, 0.1, 8.134], [6.882, 7.324, 9.375], [1.39, 3.783, 9.124], [3.802, 5.15, 5.965], [4.812, 9.224, 9.804], [4.527, 1.271, 12.084], [8.996, 0.065, 7.272], [7.547, 9.881, 14.6], [3.655, 6.314, 11.345], [0.916, 9.347, 7.873], [8.406, 6.254, 13.024], [5.944, 2.406, 9.941], [4.328, 9.531, 13.066], [6.688, 1.162, 6.385], [2.724, 7.572, 11.017], [2.917, 7.122, 7.481], [6.871, 5.774, 12.929], [5.096, 10.274, 20.827], [5.407, 1.101, 14.818], [8.457, 10.326, 18.565], [7.822, 0.328, 24.498], [6.401, 3.566, 18.541], [6.73, 4.561, 16.884], [9.752, 6.104, 22.857], [10.826, 9.661, 19.405], [5.072, 2.609, 20.352], [11.016, 4.064, 22.116], [4.663, 9.036, 15.894], [6.866, 10.404, 19.756], [9.326, 8.437, 18.704], [10.11, 7.584, 20.682], [4.086, 4.215, 21.022], [6.369, 6.898, 19.876], [1.235, 2.435, 21.215], [6.35, 5.904, 23.367], [4.855, 7.695, 20.949], [6.593, 2.435, 21.687], [4.578, 7.548, 18.243], [4.663, 9.495, 23.325], [3.874, 9.26, 19.543], [0.892, 6.015, 21.564], [8.689, 7.682, 22.151], [2.255, 2.533, 19.395], [8.561, 3.818, 18.627], [2.785, 9.727, 17.932], [7.735, 4.905, 24.341], [1.261, 8.673, 13.046], [1.455, 7.605, 22.621], [6.582, 9.946, 23.307], [1.483, 0.686, 18.542], [10.452, 1.785, 19.784], [8.496, 2.77, 22.408], [7.267, 6.257, 21.56], [7.732, 1.659, 16.811], [7.65, 8.551, 20.317], [3.074, 2.567, 22.242], [2.364, 8.044, 20.261], [3.827, 0.639, 22.07], [7.148, 7.975, 23.477], [0.789, 3.351, 13.253], [6.183, 10.41, 13.304], [10.751, 7.133, 17.837], [7.468, 0.36, 21.69], [5.708, 4.191, 22.344], [2.812, 7.028, 16.298], [4.596, 6.636, 23.869], [9.989, 5.092, 18.035], [9.361, 5.638, 16.256], [8.865, 0.137, 15.81], [9.631, 9.361, 22.769], [10.975, 0.896, 22.212], [5.862, 4.995, 19.781], [9.987, 2.491, 24.447], [9.46, 1.75, 14.713], [2.923, 5.73, 21.835], [5.543, 1.382, 22.894], [9.029, 1.836, 18.443], [5.139, 4.351, 14.394], [9.265, 1.02, 23.328], [8.963, 8.631, 16.692], [0.858, 9.316, 21.419], [9.389, 4.147, 23.542], [10.413, 1.042, 17.18], [2.575, 0.297, 20.311], [11.253, 5.355, 19.667], [3.546, 7.763, 22.625], [2.541, 9.694, 22.373], [2.994, 3.384, 17.715], [3.513, 5.565, 14.799], [2.476, 1.564, 16.887], [8.612, 7.217, 14.287], [0.936, 2.503, 15.39], [7.47, 6.564, 16.233], [4.386, 0.429, 16.635], [4.941, 2.624, 17.452], [7.301, 1.933, 19.671], [6.414, 2.839, 15.514], [10.233, 0.301, 12.549], [2.892, 4.02, 15.801], [8.803, 9.692, 11.224], [10.618, 7.439, 15.528], [2.299, 6.666, 18.602], [7.872, 6.813, 18.423], [9.001, 2.438, 12.6], [9.372, 4.944, 13.236], [3.478, 4.798, 19.062], [0.818, 3.839, 17.323], [5.464, 10.122, 18.386], [5.237, 3.877, 11.858]]}, "notes_on_the_results": {"known_limit": "Where our DFT code holds a lanthanide's 4f shell in the core, it uses pslibrary's PAW files with an added f projector. That projector was set by agreement with VASP, so a repeat in VASP isn't wholly independent. "}, "run_times": ["melt and quench of 2 cells with the learned potential PET-MAD, 64 runs (164 atoms): 3,252 to 5,712 s each on 4 vCPUs (AMD EPYC, Intel Xeon).", "r²SCAN relaxation in VASP, 128 runs (164 atoms): 1,380 to 11,804 s each on 16 vCPUs (AMD EPYC, Intel Xeon).", "HSE06 single point in VASP, 4 runs (164 atoms): 1,364 to 2,276 s each on 16 vCPUs (AMD EPYC)."]}